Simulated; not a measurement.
{"material": "amorphous Zr₇₄La₂₆ oxide", "family": "optical oxide films and glasses", "design": {"base": "Zr", "second": "La", "second_percent": 26, "third": null, "third_percent": 0, "fourth": null, "fourth_percent": 0}, "nominal_atomic_percent": {"La": 9.06, "O": 65.16, "Zr": 25.78}, "method": "One cell of this glass, which learned potentials quenched from the melt and DFT then relaxed. One cell's values scatter about the glass's. Springs kept the hot anions from pairing. So fast a quench leaves more disorder than a real glass has, and the composition may really crystallise or unmix. VASP then calculated the cells in r²SCAN+rVV10 at one k-point, without spin. A cell counts as relaxed if no force is over 0.15 eV/Å. A learned potential proposes how the ions follow a strain or a field, and directions in which it slides are pinned. That can leave one cell's modulus a fifth too high. The moduli are Voigt's averages, an upper bound. Neighbours are counted within 1.32 times the cation's usual distance to its three nearest anions, and their means are over the cations. The mean bond length averages each kind of bond's median. The formation energy is from the elements' crystals and molecules, whose runs had their own cutoff and k-meshes, with no correction. The electrons' responses are plain r²SCAN's. The spectrum is of independent electrons on a finer mesh, with the empty bands raised by HSE06's shift. Tauc's line is fitted where α is 30,000 to 200,000 per cm, and no gap is given where it ends well below the cells' lowest transitions. The index is at 633 nm, from ε∞ in a finite field, with that spectrum's dispersion.", "check_against_measurements": {"summary": "Against measurements on dense films and bulk glasses of oxides and oxynitrides, this method's mean error, and its root-mean-square error in a change, were: density 1% low and 5% (45 cases); Young's modulus 18% low and 21% (29 cases); index 1% high and 3% (34 cases); dielectric constant κ 3% low and 37% (76 cases); Tauc gap 13% low and 23% (31 cases, and 1 with no value). Over amorphous materials of all sorts, they were 1% high and 2% for 50 bond lengths, and 1% high and 13% for 53 coordination numbers. No formation energy or thermal conductivity was compared.", "properties": {"density": {"bar": "met", "least_change_taken_as_resolved": "12%"}, "Young's modulus": {"bar": "missed, with an error in a change of 21% (23% among films), against a bar of 11% and 64% for predicting no change", "least_change_taken_as_resolved": "26%"}, "refractive index": {"bar": "missed, with an error in a change of 4.1% among films, against a bar of 3.5% and 19% for predicting no change", "least_change_taken_as_resolved": "7%"}, "dielectric constant κ": {"bar": "missed, with an error in a change of 37% (45% among films), against a bar of 15% and 90% for predicting no change", "least_change_taken_as_resolved": "57%"}, "Tauc gap": {"bar": "missed, with an error in a change of 23%, against a bar of 9% and 39% for predicting no change", "least_change_taken_as_resolved": "26%"}, "mean bond length": {"bar": "missed, with an error in a change of 2.7% among films, against a bar of 2% and 22% for predicting no change", "least_change_taken_as_resolved": "4%"}, "mean coordination number": {"bar": "missed, with an error in a change of 13% (15% among films), against a bar of 10% and 69% for predicting no change", "least_change_taken_as_resolved": "17%"}}}, "known_limit": "In the comparison with measurements, five of nine films with much La or Zr had a calculated κ of 1.6 to 1.8 times the measured one, though two of LaLuO₃ had a third too little. So a rise in κ that comes from adding either may not be real.", "atoms_in_the_cell": {"La": 8, "O": 64, "Zr": 26}, "density_g_per_cm3": 5.694, "youngs_modulus_gpa": 120.607, "mean_coordination": 6.559, "mean_bond_length_angstrom": 2.235, "formation_energy_ev_per_atom": -3.686, "static_dielectric_constant": 22.489, "refractive_index": 2.152, "tauc_gap_ev": 5.115, "bulk_modulus_gpa": 102.842, "shear_modulus_gpa": 46.226, "electronic_dielectric_constant": 4.477, "hse06_gap_between_levels_at_gamma_ev": 4.844, "failures": [], "structure_from_the_learned_potential": {"cubic_cell_side_angstrom": 10.956, "positions_angstrom": {"La": [[7.857, 0.652, 6.111], [6.463, 9.607, 10.096], [8.907, 7.163, 0.924], [5.874, 1.899, 3.181], [4.691, 2.163, 10.88], [10.019, 7.495, 4.776], [10.411, 6.782, 8.47], [4.662, 0.998, 7.53]], "O": [[3.143, 2.839, 6.303], [3.169, 10.891, 5.978], [1.544, 5.961, 3.714], [8.16, 9.779, 7.832], [5.904, 3.499, 1.51], [5.761, 7.884, 8.265], [3.736, 5.106, 4.689], [5.664, 8.907, 3.314], [0.671, 6.617, 6.328], [2.677, 0.764, 0.195], [6.979, 1.56, 8.091], [4.773, 5.907, 9.499], [2.186, 9.33, 1.297], [2.384, 6.546, 1.251], [9.989, 1.275, 7.812], [1.098, 3.89, 1.862], [0.842, 0.793, 5.631], [0.084, 0.405, 10.808], [7.823, 7.296, 3.193], [8.692, 4.832, 8.278], [3.602, 2.831, 3.266], [6.925, 3.742, 9.868], [10.933, 8.865, 9.947], [6.767, 5.935, 0.358], [0.671, 9.387, 4.467], [9.785, 1.936, 4.463], [8.321, 9.166, 5.113], [3.058, 8.418, 6.57], [7.254, 0.314, 3.948], [1.435, 3.253, 10.165], [5.892, 10.12, 6.3], [3.316, 5.364, 7.137], [2.916, 8.438, 9.434], [10.42, 1.83, 2.034], [4.161, 0.138, 3.761], [3.221, 8.52, 3.618], [9.58, 10.326, 2.59], [10.607, 9.017, 7.166], [7.746, 1.774, 1.632], [6.575, 4.884, 4.711], [5.352, 0.231, 1.32], [6.26, 4.953, 7.282], [4.739, 5.952, 2.528], [1.343, 10.642, 8.355], [8.218, 7.281, 9.465], [5.571, 7.567, 5.546], [1.102, 3.354, 4.627], [8.439, 6.82, 6.512], [1.648, 0.968, 2.907], [5.729, 2.341, 5.622], [9.172, 2.562, 10.61], [8.734, 2.969, 6.573], [10.608, 7.602, 2.464], [0.771, 3.967, 7.226], [1.973, 5.761, 9.242], [4.117, 2.949, 8.781], [4.866, 8.299, 0.684], [9.718, 4.821, 4.819], [4.918, 0.159, 9.549], [3.489, 4.426, 0.682], [10.513, 5.896, 10.686], [7.825, 9.433, 1.106], [9.089, 4.623, 2.027], [8.515, 10.923, 10.003]], "Zr": [[10.392, 3.641, 3.205], [1.327, 5.177, 0.117], [10.743, 2.482, 6.25], [7.628, 9.522, 3.16], [8.4, 2.73, 8.752], [10.904, 0.323, 3.684], [8.103, 4.838, 6.148], [4.163, 9.785, 1.989], [7.747, 3.662, 0.821], [1.765, 9.886, 10.263], [1.604, 7.851, 2.61], [4.889, 4.126, 6.029], [9.088, 0.544, 0.855], [2.734, 1.538, 4.609], [10.038, 10.346, 8.745], [1.15, 1.872, 0.777], [7.149, 8.433, 6.79], [4.695, 6.276, 0.519], [2.456, 3.907, 8.429], [6.896, 5.767, 9.15], [3.768, 7.219, 8.186], [6.042, 6.671, 3.834], [1.778, 5.161, 5.609], [1.422, 9.738, 6.482], [4.381, 9.36, 5.106], [3.039, 4.697, 2.728]]}}, "structure_relaxed_by_dft": {"cubic_cell_side_angstrom": 10.954, "positions_angstrom": {"La": [[7.857, 0.614, 6.105], [6.461, 9.641, 10.068], [8.935, 7.173, 0.897], [5.884, 1.897, 3.18], [4.661, 2.171, 10.881], [10.016, 7.492, 4.769], [10.399, 6.773, 8.447], [4.653, 1.012, 7.517]], "O": [[3.111, 2.865, 6.31], [3.167, 10.89, 5.966], [1.492, 5.962, 3.703], [8.148, 9.74, 7.875], [5.896, 3.496, 1.491], [5.752, 7.864, 8.276], [3.696, 5.117, 4.681], [5.68, 8.898, 3.323], [0.679, 6.645, 6.329], [2.63, 0.788, 0.193], [6.961, 1.522, 8.077], [4.783, 5.892, 9.513], [2.218, 9.328, 1.305], [2.403, 6.55, 1.277], [9.995, 1.251, 7.796], [1.095, 3.903, 1.833], [0.843, 0.786, 5.631], [0.052, 0.388, 10.802], [7.832, 7.303, 3.179], [8.68, 4.798, 8.284], [3.611, 2.84, 3.252], [6.922, 3.689, 9.86], [10.902, 8.862, 9.944], [6.812, 5.886, 0.36], [0.698, 9.364, 4.451], [9.78, 1.921, 4.462], [8.309, 9.16, 5.124], [3.067, 8.43, 6.604], [7.254, 0.301, 3.938], [1.444, 3.287, 10.134], [5.888, 10.105, 6.334], [3.328, 5.372, 7.122], [2.907, 8.443, 9.472], [10.437, 1.822, 2.045], [4.178, 0.126, 3.755], [3.249, 8.487, 3.628], [9.572, 10.339, 2.613], [10.587, 9.037, 7.158], [7.781, 1.817, 1.666], [6.563, 4.888, 4.718], [5.366, 0.233, 1.309], [6.249, 4.945, 7.282], [4.757, 5.915, 2.54], [1.347, 10.632, 8.363], [8.199, 7.271, 9.439], [5.572, 7.557, 5.553], [1.107, 3.35, 4.604], [8.444, 6.799, 6.511], [1.664, 0.963, 2.915], [5.683, 2.332, 5.605], [9.225, 2.619, 10.637], [8.71, 2.933, 6.592], [10.597, 7.644, 2.449], [0.751, 3.975, 7.213], [1.998, 5.797, 9.215], [4.111, 2.952, 8.777], [4.916, 8.274, 0.697], [9.738, 4.771, 4.865], [4.866, 0.146, 9.544], [3.488, 4.443, 0.674], [10.531, 5.907, 10.668], [7.869, 9.469, 1.074], [9.094, 4.638, 2.048], [8.474, 0.105, 9.971]], "Zr": [[10.396, 3.632, 3.195], [1.359, 5.212, 0.1], [10.724, 2.486, 6.237], [7.649, 9.514, 3.147], [8.399, 2.664, 8.771], [10.926, 0.311, 3.692], [8.099, 4.815, 6.158], [4.198, 9.763, 1.995], [7.752, 3.692, 0.821], [1.757, 9.899, 10.27], [1.603, 7.882, 2.633], [4.883, 4.146, 6.014], [9.077, 0.553, 0.872], [2.749, 1.544, 4.591], [10.012, 10.346, 8.763], [1.1, 1.91, 0.722], [7.137, 8.402, 6.813], [4.723, 6.253, 0.539], [2.456, 3.916, 8.391], [6.894, 5.731, 9.154], [3.744, 7.208, 8.215], [6.049, 6.682, 3.827], [1.756, 5.167, 5.596], [1.419, 9.737, 6.493], [4.38, 9.354, 5.123], [3.017, 4.7, 2.727]]}}, "run_times": ["melt and quench on the learned potential PET-MAD-S 1.6 (with VASP's single points, to correct its pressure), 6 runs (98 to 103 atoms): 4,553 to 8,052 s each on 4 vCPUs (AMD EPYC, Intel Xeon).", "r²SCAN+rVV10 relaxation in VASP, 6 runs (98 to 103 atoms): 388 to 1,255 s each on 16 vCPUs (AMD EPYC, Intel Xeon).", "r²SCAN response to a field in VASP, 4 runs (98 to 103 atoms): 1,866 to 3,425 s each on 16 vCPUs (AMD EPYC, Intel Xeon).", "r²SCAN+rVV10 force constants in VASP, 4 runs (98 to 103 atoms): 763 to 1,413 s each on 16 vCPUs (AMD EPYC, Intel Xeon).", "r²SCAN+rVV10 elastic constants in VASP, 6 runs (98 to 103 atoms): 898 to 2,430 s each on 16 vCPUs (AMD EPYC, Intel Xeon).", "HSE06 levels in VASP, 4 runs (98 to 103 atoms): 338 to 695 s each on 16 vCPUs (AMD EPYC).", "r²SCAN optical spectrum in VASP, 4 runs (98 to 103 atoms): 948 to 1,513 s each on 16 vCPUs (AMD EPYC, Intel Xeon)."]}